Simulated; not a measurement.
{"title": "PF₃ breaking the Si–N back bond (to *NH) of (*N)₂(*NH)SiF, on β-Si₃N₄(0001) with 6.0 NH₂ and 6.0 NH per nm²", "sort": "cleavage of a back bond", "process": "chemical etching, by neutral molecules or atoms in a vacuum, with no ions, light or solvent", "equation": "(*N)₂(*NH)SiF + PF₃(g) → (*N)₂SiF₂ + *NH(PF₂)", "notation": "A star marks an atom that is bound to the rest of the solid, a dot a dangling bond, and (g) one molecule or atom in the gas.", "surface": "β-Si₃N₄(0001) with 6.0 NH₂ and 6.0 NH per nm². On the reacting Si atom, F took the place of NH₂.", "molecules": ["PF₃, phosphorus trifluoride"], "series": [{"series": "A molecule breaks one of a surface atom's bonds (the proton's relay: none; the surface: β-Si₃N₄(0001) with 6.0 NH₂ and 6.0 NH per nm²; the site: 1; the bond: to *NH (a back bond); the atom's end groups: F; the atom's bonds to the solid: 3)", "what_changes": "the etchant", "here": "PF₃"}, {"series": "A molecule breaks one of a surface atom's bonds (the etchant: PF₃; the proton's relay: none; the atom's end groups: F; the atom's bonds to the solid: 3; the kind of bond: one to the solid)", "what_changes": "the surface and its site", "here": "β-Si₃N₄(0001) with 6.0 NH₂ and 6.0 NH per nm²; site 1; (*N)₂(*NH)SiF; bond to *NH (a back bond)"}, {"series": "A molecule breaks one of a surface atom's bonds (the etchant: PF₃; the proton's relay: none; the surface: β-Si₃N₄(0001) with 6.0 NH₂ and 6.0 NH per nm²; the site: 1; the atom's end groups at first: F; the kind of bond: one to the solid; the earlier steps' gas: HF)", "what_changes": "the number of earlier steps on that atom", "here": "0, (*N)₂(*NH)SiF, bond to *NH (a back bond)"}], "method": {"slab": "The slab was cut from the bulk crystal, with five atomic planes. Its lowest layers are held at the bulk's places, and their cut bonds are capped with H. Its top was annealed with the learned potential PET-MAD-S 1.6, and r²SCAN+rVV10 then chose among several forms. For this record DFT relaxed all but the 60 held atoms of the slab's 157 (Si₄₅N₆₈H₄₃F), in a periodic cell of 13.16 by 13.16 Å at 120° (1.50 nm²) that is 22.5 Å high.", "dft": "Plane-wave PAW DFT, with a cutoff of 570 eV (around which the plane waves fade out), the Γ point alone, Gaussian smearing of 0.01 eV and a dipole correction. Each gas is one molecule in a box, at the same cutoff. Structures were converged on r²SCAN+rVV10's own forces, to 0.03 eV/Å unless a doubt says otherwise, by our optimiser, in which a learned potential only chooses the next point. Each energy is then a single point with a search for lower electronic states, magnetic ones included. The values in HSE06-D3(BJ), rev-vdW-DF2, RPBE and ωB97M-V are such single points on r²SCAN+rVV10's structures, and not those methods' own minima or saddles. RPBE has no dispersion term, so can put a state that dispersion binds, as it does a large adsorbed molecule, far too high.", "search": "Paths were searched with the potential PET-MAD (PET-MAD-S 1.6, learned from r²SCAN without spin), with D3(BJ) added. From 1 choice of reacting atoms it relaxed 240 poses with the bonds half made, tried to climb from 0 of them to saddles, and drove the bonds from 78 other starts, and found 0 paths. A path, or another reaction altogether, may exist. Beside those counts, a second search from 20 new starts, with another learned potential, offered DFT no further path.", "zero_point_terms": "They are harmonic, from the vibrations of 11 atoms at and around the reacting bonds, with all the others held."}, "known_errors": ["Where 17 saddles from the same search were set against experiments, mostly for small molecules on silicon and metals, r²SCAN+rVV10's energy from the gas was off by 0.38 eV on average (70% of their mean size), and too low in 16. Against seven measured activation energies of eliminations from silanes, halodisilanes and germanes in the gas, r²SCAN+rVV10 with zero-point terms was off by 0.18 eV on average (8%), and missed our mark on the changes between like reactions (0.28 eV off, or about 100% of their mean size). On those molecules ωB97M-V (7%) and CCSD(T) (5%) met our marks. The highest step of one atom's removal didn't predict the measured activation energies of eight whole etches of Si and SiO₂, and missed our mark. Three of those, all by halogens or their atoms, had a stage for which no path to a stable product was found, and the other five were off by 0.8 eV on average (about 80%).", "In a random 44 steps with a whole barrier, a harder search from another seed moved that by a mean 0.04 eV (3%), and lowered no highest saddle by over 0.05 eV, but in two it found only a barrier 0.3 or 0.5 eV (5 or 48%) higher. Of eight with a partial or stray path, it lowered one by 1.05 eV (75% of those barriers' mean). Of 11 with no barrier, it gave a saddle in one. ", "Energies are electronic ones, extrapolated to no smearing, with no zero-point, thermal or entropy terms and no spin–orbit coupling. They hold for this slab and coverage, and the slab's size wasn't varied for this case."], "doubts": ["The crystal's own narrow channels run straight through the slab, to its held back."], "reacting_bonds": {"mechanism_searched": "The reacting Si atom gains F, and the N atom from which it parts gains PF₂.", "where_the_product's_search_began": "directly", "bonds_to_form": ["Si85–F159", "N99–P158"], "bonds_to_break": ["F159–P158", "Si85–N99"]}, "outcome": "No path for this step was found, so the barrier is unknown. The search ended thus: “The search with the potential found no path.” The product is the lowest that a separate search with the potential found, relaxed by DFT.", "values": [{"quantity": "barrier", "definition": "No path was found.", "eV": null}, {"quantity": "reaction energy", "definition": "The energy of the surface after the step less that of the reactants apart. It's negative where the step releases energy.", "eV": {"r²SCAN+rVV10": 2.56, "HSE06-D3(BJ)": 2.63, "rev-vdW-DF2": 2.71, "RPBE": 3.87, "ωB97M-V": 2.76}, "agreement": "The slab's 4 methods with dispersion agree on the sign, and span 0.20 eV, or 8% of r²SCAN+rVV10's value. RPBE, without dispersion, has the same sign as r²SCAN+rVV10.", "zero_point_term_to_add_eV": {"r²SCAN+rVV10": 0.03}}], "states": {"about": "All of these are r²SCAN+rVV10's, unless a key names another method. An atom's number is its place in the cell, and a bonded neighbour is any atom within about 1.3 times the sum of the covalent radii, which at a saddle can be a mere contact. Energies count from the surface before the step, with any arriving gas far away. Stiff vibrations are the harmonic ones above 1300 cm⁻¹, of the atoms around the reacting bonds alone. A slab's gap and edges are those of the whole thin slab at its k-points, surface states and underside included, so they aren't the material's own. Where a molecule has no bound empty level, its LUMO is a state of its box. The dipole is the whole cell's, and is positive where its positive end is on top.", "in_order": [{"state": "the surface before the step", "is": "a minimum", "lengths_Å": {"Si85–N99": 1.7}, "stiff_vibrations_per_cm": [3405], "bonded_neighbours_Å": {"Si85": "F157 1.61, N99 1.70, N94 1.71, N79 1.72", "N99": "H132 1.02, Si85 1.70, Si72 1.72"}, "bader_charges_e": {"Si85": 3.26, "N99": -2.03}, "gap_eV": {"r²SCAN+rVV10": 3.89, "HSE06-D3(BJ)": 4.37}, "band_edges_from_the_vacuum_eV": {"r²SCAN+rVV10": {"highest_filled": -4.42, "lowest_empty": -0.54}, "HSE06-D3(BJ)": {"highest_filled": -5.02, "lowest_empty": -0.65}}, "dipole_e_Å": 0.61, "angles_deg": {"Si85–N99–Si72": 126}}, {"state": "the arriving gas", "is": "a molecule of PF₃", "lengths_Å": {"F159–P158": 1.57}, "bonded_neighbours_Å": {"P158": "F159 1.57, F161 1.57, F160 1.57", "F159": "P158 1.57"}, "bader_charges_e": {"P158": 2.46, "F159": -0.82}, "homo_lumo_gap_eV": {"r²SCAN+rVV10": 7.1, "HSE06-D3(BJ)": 8.03}}, {"state": "the surface after the step", "is": "a minimum", "energy_eV": 2.56, "lengths_Å": {"Si85–F159": 1.63, "N99–P158": 1.71, "F159–P158": 3.39, "Si85–N99": 3.12}, "stiff_vibrations_per_cm": [1322, 3469], "bonded_neighbours_Å": {"Si85": "F157 1.61, F159 1.63, N94 1.70, N79 1.72", "N99": "H132 1.01, P158 1.71, Si72 1.77", "P158": "F161 1.61, F160 1.69, N99 1.71, N140 2.23", "F159": "Si85 1.63"}, "bader_charges_e": {"Si85": 3.28, "N99": -1.97, "P158": 2.24, "F159": -0.87, "sum over the atoms from the gas": -0.3}, "gap_eV": {"r²SCAN+rVV10": 4.12, "HSE06-D3(BJ)": 4.68}, "band_edges_from_the_vacuum_eV": {"r²SCAN+rVV10": {"highest_filled": -4.93, "lowest_empty": -0.81}, "HSE06-D3(BJ)": {"highest_filled": -5.54, "lowest_empty": -0.87}}, "dipole_e_Å": 0.18, "other_bonds_since_the_reactants": "N140–P158 formed"}]}, "structures": {"about": "Positions in Å of the reacting groups and the atoms that hold them, with the vacuum along +z. The minima and saddles are r²SCAN+rVV10's. The slab is periodic in its plane, so two bonded atoms may be printed a cell apart.", "the surface before the step": "Si72 -1.16 2.40 11.56; N79 1.97 1.39 11.54; Si85 1.54 2.23 12.97; N94 2.19 3.80 13.17; N99 -0.15 2.40 12.95; H132 -0.48 3.09 13.63; N140 -2.24 1.12 14.43; F157 2.03 1.41 14.26", "the surface after the step": "Si72 -1.31 2.50 11.61; N79 2.01 1.35 11.61; Si85 2.16 1.96 13.21; N94 2.27 3.65 13.22; N99 -0.84 2.84 13.29; H132 -0.15 2.20 13.68; N140 -2.06 0.75 14.52; F157 3.22 1.21 14.16; P158 -1.95 2.98 14.58; F159 0.98 1.32 14.13; F160 -1.85 4.60 15.06; F161 -0.92 2.63 15.77"}, "run_times": ["r²SCAN+rVV10 relaxation, with the learned potential PET-MAD choosing the steps, 3 runs (157 to 161 atoms): 40 to 94 s each on 16 vCPUs (AMD EPYC, Intel Xeon 6975P-C).", "r²SCAN+rVV10 single point, with a search for lower electronic states, 3 runs (157 to 161 atoms): 48 to 212 s each on 16 vCPUs (AMD EPYC, Intel Xeon).", "search for the lowest product with the learned potential PET-MAD and D3(BJ) (161 atoms): 794 s on 16 vCPUs (AMD EPYC).", "search for the step's paths with the learned potential PET-MAD and D3(BJ), 2 runs (161 atoms): 12,027 to 25,204 s each on 16 vCPUs (AMD EPYC, Intel Xeon).", "starts for a second search with the learned potential PET-MAD and D3(BJ), 2 runs (161 atoms): 581 to 666 s each on 8 vCPUs (Intel Xeon).", "searches for saddles and their ends with a learned potential, and not DFT, 2 runs (161 atoms): 159 to 199 s each on one shared H100.", "r²SCAN+rVV10 relaxation of a molecule in the DFT code, with the learned potential PET-MAD choosing the steps (4 atoms): 31 s on 8 vCPUs (AMD EPYC).", "r²SCAN+rVV10 single point of a molecule in the DFT code, with a search for lower electronic states (4 atoms): 29 s on 8 vCPUs (AMD EPYC).", "rev-vdW-DF2 single point of a molecule in the DFT code, with a search for lower electronic states (4 atoms): 20 s on 8 vCPUs (AMD EPYC).", "RPBE single point of a molecule in the DFT code, with a search for lower electronic states (4 atoms): 9 s on 8 vCPUs (AMD EPYC).", "HSE06-D3(BJ) single point of a molecule in the DFT code, with a search for lower electronic states (4 atoms): 22 s on 8 vCPUs (AMD EPYC).", "ωB97M-V single point of a molecule in the DFT code, with a search for lower electronic states (4 atoms): 47 s on 8 vCPUs (AMD EPYC).", "rev-vdW-DF2 single point, with a search for lower electronic states, 2 runs (157 to 161 atoms): 30 to 83 s each on 16 vCPUs (AMD EPYC, Intel Xeon).", "RPBE single point, with a search for lower electronic states, 2 runs (157 to 161 atoms): 21 to 31 s each on 16 vCPUs (AMD EPYC).", "HSE06-D3(BJ) single point, with a search for lower electronic states (157 atoms): 16 s on one H200.", "ωB97M-V single point, with a search for lower electronic states (157 atoms): 28 s on one H100.", "HSE06-D3(BJ) single point, with a search for lower electronic states (161 atoms): 201 s on 16 vCPUs (AMD EPYC).", "ωB97M-V single point, with a search for lower electronic states (161 atoms): 513 s on 16 vCPUs (AMD EPYC).", "r²SCAN+rVV10 force constants by finite differences in the DFT code, 2 runs (157 to 161 atoms): 254 to 1,018 s each on 16 vCPUs (AMD EPYC, Intel Xeon).", "r²SCAN+rVV10 force constants by finite differences in the DFT code (4 atoms): 97 s on 8 vCPUs (AMD EPYC)."]}